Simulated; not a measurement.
{"formula": "MnNb4O12", "space_group": "P1", "property": "electric field gradients and quadrupole couplings", "method": {"name": "r²SCAN+U (U = 1.7 eV on Mn)", "program": "dft", "known_error": "In our tests on 74 crystals, none a known magnet or with a U, 83 quadrupole couplings lay typically 10% from the measured ones, but small ones can be far off, and in four salts with nearly degenerate d orbitals Fe's Mössbauer splittings were mostly 1.6 to 3 times too large."}, "notes": ["The gradients are for atoms at rest. Vzz is the tensor's principal value of largest size. A coupling is the size of eQVzz/h, for the isotope's tabulated quadrupole moment Q (Stone, IAEA, INDC(NDS)-0833, 2021). A site's number counts its element's sites in the structure's order.", "The gradients are those of the magnetic state, whose order, uneven filling of the orbitals or slight distortion can give a site a gradient or an asymmetry that the structure's symmetry forbids. Where it makes a site's atoms differ, the largest is given. An NQR line leaves out the hyperfine field of that order, which would split it.", "The remaining notes are on the crystal's structure and ground state.", "In our tests on oxides, the gap in r²SCAN with a U missed measured ones by 0.5 eV on average, and was about as often too wide as too narrow.", "r²SCAN+U can choose the wrong magnetic order, or give one to a crystal that really has none."], "caution": "Some of these results are doubtful; see the notes after them.", "values": {"sites": {"Mn": {"Vzz_1e21_V_per_m2": -1.82, "asymmetry": 0.6, "isotope": "55Mn", "quadrupole_coupling_size_MHz": 14.6, "highest_NQR_line_MHz": 4.12}, "Nb1": {"Vzz_1e21_V_per_m2": 5.93, "asymmetry": 0.81, "Vzz_axis": "at 88° to its shortest bond (to O)", "isotope": "93Nb", "quadrupole_coupling_size_MHz": 45.9, "highest_NQR_line_MHz": 7.22}, "Nb2": {"Vzz_1e21_V_per_m2": -8.95, "asymmetry": 0.81, "Vzz_axis": "at 12° to its shortest bond (to O)", "isotope": "93Nb", "quadrupole_coupling_size_MHz": 69.3, "highest_NQR_line_MHz": 10.9}, "Nb3": {"Vzz_1e21_V_per_m2": 4.16, "asymmetry": 0.77, "Vzz_axis": "towards a neighbouring O", "isotope": "93Nb", "quadrupole_coupling_size_MHz": 32.2, "highest_NQR_line_MHz": 5.09}, "Nb4": {"Vzz_1e21_V_per_m2": -7.72, "asymmetry": 0.25, "Vzz_axis": "towards a neighbouring O", "isotope": "93Nb", "quadrupole_coupling_size_MHz": 59.8, "highest_NQR_line_MHz": 9.91}, "O1": {"Vzz_1e21_V_per_m2": -7.75, "asymmetry": 0.92, "isotope": "17O", "quadrupole_coupling_size_MHz": 4.8, "highest_NQR_line_MHz": 1.29}, "O2": {"Vzz_1e21_V_per_m2": -4.65, "asymmetry": 0.57, "isotope": "17O", "quadrupole_coupling_size_MHz": 2.88, "highest_NQR_line_MHz": 0.817}, "O3": {"Vzz_1e21_V_per_m2": -3.1, "asymmetry": 0.17, "isotope": "17O", "quadrupole_coupling_size_MHz": 1.92, "highest_NQR_line_MHz": 0.573}, "O4": {"Vzz_1e21_V_per_m2": -2.64, "asymmetry": 0.48, "isotope": "17O", "quadrupole_coupling_size_MHz": 1.63, "highest_NQR_line_MHz": 0.47}, "O5": {"Vzz_1e21_V_per_m2": 5.66, "asymmetry": 0.82, "isotope": "17O", "quadrupole_coupling_size_MHz": 3.51, "highest_NQR_line_MHz": 0.955}, "O6": {"Vzz_1e21_V_per_m2": 2.25, "asymmetry": 0.74, "isotope": "17O", "quadrupole_coupling_size_MHz": 1.4, "highest_NQR_line_MHz": 0.385}, "O7": {"Vzz_1e21_V_per_m2": 1.32, "asymmetry": 0.19, "isotope": "17O", "quadrupole_coupling_size_MHz": 0.82, "highest_NQR_line_MHz": 0.244}, "O8": {"Vzz_1e21_V_per_m2": -2.34, "asymmetry": 0.88, "isotope": "17O", "quadrupole_coupling_size_MHz": 1.45, "highest_NQR_line_MHz": 0.391}, "O9": {"Vzz_1e21_V_per_m2": -6.06, "asymmetry": 0.73, "isotope": "17O", "quadrupole_coupling_size_MHz": 3.75, "highest_NQR_line_MHz": 1.04}, "O10": {"Vzz_1e21_V_per_m2": 6.59, "asymmetry": 0.93, "isotope": "17O", "quadrupole_coupling_size_MHz": 4.08, "highest_NQR_line_MHz": 1.09}, "O11": {"Vzz_1e21_V_per_m2": -4.29, "asymmetry": 0.65, "isotope": "17O", "quadrupole_coupling_size_MHz": 2.65, "highest_NQR_line_MHz": 0.744}, "O12": {"Vzz_1e21_V_per_m2": -2.22, "asymmetry": 0.64, "isotope": "17O", "quadrupole_coupling_size_MHz": 1.38, "highest_NQR_line_MHz": 0.386}}}, "structure": {"cell": {"a": 5.067, "b": 5.544, "c": 7.592, "alpha": 83.86, "beta": 88.9, "gamma": 89.72}, "sites": [["Mn", "1a", 0.0003, -0.001, 0.0002], ["Nb", "1a", 0.0119, 0.6032, 0.7944], ["Nb", "1a", 0.4707, 0.1175, 0.2945], ["Nb", "1a", 0.5098, 0.1384, 0.7801], ["Nb", "1a", 0.9732, 0.6076, 0.3171], ["O", "1a", 0.1029, 0.6827, 0.0587], ["O", "1a", 0.1865, 0.9547, 0.7784], ["O", "1a", 0.1899, 0.3416, 0.3588], ["O", "1a", 0.2998, 0.8417, 0.3687], ["O", "1a", 0.3232, 0.138, 0.055], ["O", "1a", 0.3353, 0.4616, 0.7553], ["O", "1a", 0.6047, 0.1281, 0.5534], ["O", "1a", 0.6851, 0.4496, 0.2565], ["O", "1a", 0.7236, 0.8578, 0.8804], ["O", "1a", 0.8155, 0.9711, 0.2159], ["O", "1a", 0.8363, 0.3024, 0.8892], ["O", "1a", 0.8769, 0.6437, 0.5706]], "relaxed_in": "r²SCAN+U (U = 1.7 eV on Mn)", "starting_structure": "a calculated one from the Materials Project"}, "ground_state": {"method": "r²SCAN+U", "program": "dft", "energy_above_hull_meV_per_atom": 53, "magnetic_order": "antiferromagnetic"}, "notes_on_the_results": {"notes": ["By Löwdin's projections, Nb1's d orbitals hold 2.98 electrons, and dxy + dx²−y² − (dxz + dyz)/2 − dz² is +0.09, with z along the axis of Vzz; Nb2's d orbitals hold 2.97 electrons, and dxy + dx²−y² − (dxz + dyz)/2 − dz² is −0.17, with z along the axis of Vzz; Nb4's d orbitals hold 3.00 electrons, and dxy + dx²−y² − (dxz + dyz)/2 − dz² is −0.13, with z along the axis of Vzz. These counts move charge from anions to cations, so they compare only between sites with like neighbours, and to about 0.03 electron. A positive imbalance makes Vzz more positive, but uneven p orbitals, which aren't counted, often outweigh it.", "Where the asymmetry is near 1, Vzz's sign and axis say little."]}, "run_times": {"this_property": ["r²SCAN+U single point with electric field gradients (34 atoms, 100 k-points, spin-polarised): 74 s on 16 vCPUs (AMD EPYC).", "r²SCAN+U single point (34 atoms, 100 k-points, spin-polarised): 92 s on 16 vCPUs (AMD EPYC).", "Together these used 44 vCPU-minutes."]}}